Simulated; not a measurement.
{"material": "amorphous La₀.₆Ta₀.₄O₁.₉ on 4H-SiC", "family": "amorphous insulators on GaN and silicon carbide", "design": {"channel": "4H-SiC", "host": "La", "guest": "Ta", "share": 0.4, "nitrogen": 0}, "what": "one periodic stack of amorphous La₀.₆Ta₀.₄O₁.₉ and 4H-SiC(0001), with two interfaces", "formula": "La18Ta12C120H24O69Si120", "method": "Quenched from the melt with the learned potential PET-MAD, and partly relaxed in r²SCAN with the channel's inner planes held. The barriers use this stack's line-up, HSE06 edges for the channel, and dielectric-dependent PBE0 edges for the vibrating glass. The channel is two mirrored halves, whose backs are capped with hydrogen and face each other across a gap.", "check_against_measurements": {"summary": "Barriers for holes were compared with 18 photoemission values from three groups, mostly of simple oxides on GaN. A change of insulator within one group's values was 0.63 eV off, against 1.03 eV for predicting no change, but among the metal oxides alone it was hardly better than predicting no change. Barriers for electrons failed the same check (1.6 eV off, no better than no change), and oxynitrides, the interface's own dipole and the other properties are unchecked.", "properties": {"barrier for holes": {"bar": "missed, with an error in a change of 0.63 eV, where 0.5 was allowed and predicting no change gives 1.03", "least_change_taken_as_resolved": "0.65 eV"}}, "failed": {"barrier for electrons": "an error in a change of 1.63 eV, against a bar of 0.50 and 1.60 for predicting no change"}}, "known_limit": "Against 12 measured cases on GaN and SiC, ten of this method's conduction edges were within about 0.8 eV, as often high as low. MgO's was about 3 eV too low, and that of an oxide of Al and Ti 1.5 eV too high. So a change in the barrier for electrons between insulators was no better than predicting none.", "caveats": ["By our own rule, a cell is partly crystallised if its cations' strongest Bragg peak is over half a perfect crystal's. Glassy ones have 0.15 to 0.4 of it, and some lie between.", "The hybrid's gaps of these glasses can miss those of real films by about 2 eV either way. Silica's is 9.9 eV against a measured 8.9 (Afanas'ev and Stesmans, 2000), and MgO's barriers on GaN are 2.3 eV for holes and 0.1 for electrons, against a measured 1.2 and 2.8 (Supardan and colleagues, 2019)."], "quench_ps": 13.8, "partly_crystallised": false, "strongest_bragg_peak_of_the_cations": 0.386, "barriers_ev": {"electrons": 0.522, "holes": 2.215}, "r2scan_gap_at_one_k_point_ev": 1.4, "largest_force_left_ev_angstrom": 0.161, "structure_from_learned_potential": {"lattice_angstrom": [[9.228, 5.328, 0.0], [-9.228, 5.328, 0.0], [0.0, 0.0, 45.166]], "sites_fractional": [["Si", 0.0011, 0.5049, 0.6052], ["Si", 0.1649, 0.8406, 0.6077], ["Si", 0.9995, 0.0032, 0.6056], ["Si", 0.165, 0.3338, 0.6067], ["Si", 0.3322, 0.6654, 0.6087], ["Si", 0.329, 0.1679, 0.6082], ["Si", 0.5003, 0.5014, 0.6097], ["Si", 0.6666, 0.8362, 0.6067], ["Si", 0.5013, 0.0032, 0.6069], ["Si", 0.6713, 0.3358, 0.6055], ["Si", 0.8367, 0.6693, 0.6052], ["Si", 0.8342, 0.1705, 0.606], ["C", 0.1688, 0.6731, 0.5939], ["C", 0.334, 0.0037, 0.5938], ["C", 0.1664, 0.1683, 0.5924], ["C", 0.3346, 0.5011, 0.5938], ["C", 0.4986, 0.834, 0.5937], ["C", 0.4998, 0.3344, 0.5948], ["C", 0.6657, 0.668, 0.5939], ["C", 0.8327, 0.0025, 0.5928], ["C", 0.6669, 0.1673, 0.5921], ["C", 0.8342, 0.5021, 0.5914], ["C", 0.0011, 0.8377, 0.592], ["C", 0.9999, 0.3363, 0.5925], ["Si", 0.1674, 0.6683, 0.5515], ["Si", 0.3334, 0.0007, 0.5515], ["Si", 0.167, 0.167, 0.5509], ["Si", 0.334, 0.5004, 0.5517], ["Si", 0.4994, 0.8331, 0.5514], ["Si", 0.4994, 0.3336, 0.5518], ["Si", 0.6656, 0.6665, 0.5515], ["Si", 0.8331, 0.0003, 0.5509], ["Si", 0.6665, 0.1665, 0.5506], ["Si", 0.8334, 0.5001, 0.5503], ["Si", 0.0006, 0.8342, 0.5506], ["Si", 0.9999, 0.3337, 0.5508], ["C", 0.1667, 0.5, 0.5372], ["C", 0.3333, 0.8333, 0.5372], ["C", 0.1667, 1.0, 0.5372], ["C", 0.3333, 0.3333, 0.5372], ["C", 0.5, 0.6667, 0.5372], ["C", 0.5, 0.1667, 0.5372], ["C", 0.6667, 0.5, 0.5372], ["C", 0.8333, 0.8333, 0.5372], ["C", 0.6667, 1.0, 0.5372], ["C", 0.8333, 0.3333, 0.5372], ["C", 0.0, 0.6667, 0.5372], ["C", 0.0, 0.1667, 0.5372], ["Si", 0.1667, 0.5, 0.4952], ["Si", 0.3333, 0.8333, 0.4952], ["Si", 0.1667, 1.0, 0.4952], ["Si", 0.3333, 0.3333, 0.4952], ["Si", 0.5, 0.6667, 0.4952], ["Si", 0.5, 0.1667, 0.4952], ["Si", 0.6667, 0.5, 0.4952], ["Si", 0.8333, 0.8333, 0.4952], ["Si", 0.6667, 1.0, 0.4952], ["Si", 0.8333, 0.3333, 0.4952], ["Si", 0.0, 0.6667, 0.4952], ["Si", 0.0, 0.1667, 0.4952], ["C", 0.1667, 0.6667, 0.4813], ["C", 0.3333, 0.0, 0.4813], ["C", 0.1667, 0.1667, 0.4813], ["C", 0.3333, 0.5, 0.4813], ["C", 0.5, 0.8333, 0.4813], ["C", 0.5, 0.3333, 0.4813], ["C", 0.6667, 0.6667, 0.4813], ["C", 0.8333, 0.0, 0.4813], ["C", 0.6667, 0.1667, 0.4813], ["C", 0.8333, 0.5, 0.4813], ["C", 0.0, 0.8333, 0.4813], ["C", 0.0, 0.3333, 0.4813], ["Si", 0.1667, 0.6667, 0.4395], ["Si", 0.3333, 0.0, 0.4395], ["Si", 0.1667, 0.1667, 0.4395], ["Si", 0.3333, 0.5, 0.4395], ["Si", 0.5, 0.8333, 0.4395], ["Si", 0.5, 0.3333, 0.4395], ["Si", 0.6667, 0.6667, 0.4395], ["Si", 0.8333, 0.0, 0.4395], ["Si", 0.6667, 0.1667, 0.4395], ["Si", 0.8333, 0.5, 0.4395], ["Si", 0.0, 0.8333, 0.4395], ["Si", 0.0, 0.3333, 0.4395], ["C", 1.0, 0.5, 0.4257], ["C", 0.1667, 0.8333, 0.4257], ["C", 0.0, 0.0, 0.4257], ["C", 0.1667, 0.3333, 0.4257], ["C", 0.3333, 0.6667, 0.4257], ["C", 0.3333, 0.1667, 0.4257], ["C", 0.5, 0.5, 0.4257], ["C", 0.6667, 0.8333, 0.4257], ["C", 0.5, 1.0, 0.4257], ["C", 0.6667, 0.3333, 0.4257], ["C", 0.8333, 0.6667, 0.4257], ["C", 0.8333, 0.1667, 0.4257], ["Si", 1.0, 0.5, 0.3838], ["Si", 0.1667, 0.8333, 0.3838], ["Si", 0.0, 0.0, 0.3838], ["Si", 0.1667, 0.3333, 0.3838], ["Si", 0.3333, 0.6667, 0.3838], ["Si", 0.3333, 0.1667, 0.3838], ["Si", 0.5, 0.5, 0.3838], ["Si", 0.6667, 0.8333, 0.3838], ["Si", 0.5, 1.0, 0.3838], ["Si", 0.6667, 0.3333, 0.3838], ["Si", 0.8333, 0.6667, 0.3838], ["Si", 0.8333, 0.1667, 0.3838], ["C", 0.1667, 0.6667, 0.3698], ["C", 0.3333, 0.0, 0.3698], ["C", 0.1667, 0.1667, 0.3698], ["C", 0.3333, 0.5, 0.3698], ["C", 0.5, 0.8333, 0.3698], ["C", 0.5, 0.3333, 0.3698], ["C", 0.6667, 0.6667, 0.3698], ["C", 0.8333, 0.0, 0.3698], ["C", 0.6667, 0.1667, 0.3698], ["C", 0.8333, 0.5, 0.3698], ["C", 0.0, 0.8333, 0.3698], ["C", 0.0, 0.3333, 0.3698], ["H", 0.1667, 0.6667, 0.3461], ["H", 0.3333, 0.0, 0.3461], ["H", 0.1667, 0.1667, 0.3461], ["H", 0.3333, 0.5, 0.3461], ["H", 0.5, 0.8333, 0.3461], ["H", 0.5, 0.3333, 0.3461], ["H", 0.6667, 0.6667, 0.3461], ["H", 0.8333, 0.0, 0.3461], ["H", 0.6667, 0.1667, 0.3461], ["H", 0.8333, 0.5, 0.3461], ["H", 0.0, 0.8333, 0.3461], ["H", 0.0, 0.3333, 0.3461], ["Si", 0.9982, 0.4992, 0.9987], ["Si", 0.1673, 0.8341, 0.9989], ["Si", 0.9976, 0.0019, 0.0001], ["Si", 0.1622, 0.3318, 0.0014], ["Si", 0.3286, 0.6646, 0.0053], ["Si", 0.3297, 0.168, 0.9995], ["Si", 0.4981, 0.4989, 0.9999], ["Si", 0.6652, 0.83, 0.9988], ["Si", 0.4977, 0.9988, 0.9996], ["Si", 0.6632, 0.333, 0.9994], ["Si", 0.8376, 0.6714, 0.9993], ["Si", 0.8293, 0.1657, 0.9983], ["C", 0.1622, 0.666, 0.0145], ["C", 0.3327, 0.0019, 0.0133], ["C", 0.1653, 0.1672, 0.0146], ["C", 0.3319, 0.498, 0.0148], ["C", 0.4994, 0.8331, 0.0142], ["C", 0.497, 0.3327, 0.0139], ["C", 0.6661, 0.665, 0.0134], ["C", 0.8288, 0.9989, 0.0133], ["C", 0.6639, 0.1662, 0.0133], ["C", 0.832, 0.5004, 0.013], ["C", 0.0017, 0.8359, 0.014], ["C", 0.9963, 0.3323, 0.0138], ["Si", 0.1655, 0.6666, 0.0561], ["Si", 0.3332, 0.0008, 0.0553], ["Si", 0.1664, 0.1664, 0.0559], ["Si", 0.3333, 0.4997, 0.0565], ["Si", 0.5002, 0.8336, 0.056], ["Si", 0.4996, 0.3331, 0.0556], ["Si", 0.667, 0.6665, 0.0553], ["Si", 0.8323, 0.9998, 0.0552], ["Si", 0.6664, 0.1667, 0.0553], ["Si", 0.8331, 0.5, 0.0551], ["Si", 0.0003, 0.8337, 0.0554], ["Si", 0.9987, 0.3328, 0.0555], ["C", 0.1667, 0.5, 0.0696], ["C", 0.3333, 0.8333, 0.0696], ["C", 0.1667, 1.0, 0.0696], ["C", 0.3333, 0.3333, 0.0696], ["C", 0.5, 0.6667, 0.0696], ["C", 0.5, 0.1667, 0.0696], ["C", 0.6667, 0.5, 0.0696], ["C", 0.8333, 0.8333, 0.0696], ["C", 0.6667, 1.0, 0.0696], ["C", 0.8333, 0.3333, 0.0696], ["C", 0.0, 0.6667, 0.0696], ["C", 0.0, 0.1667, 0.0696], ["Si", 0.1667, 0.5, 0.1115], ["Si", 0.3333, 0.8333, 0.1115], ["Si", 0.1667, 1.0, 0.1115], ["Si", 0.3333, 0.3333, 0.1115], ["Si", 0.5, 0.6667, 0.1115], ["Si", 0.5, 0.1667, 0.1115], ["Si", 0.6667, 0.5, 0.1115], ["Si", 0.8333, 0.8333, 0.1115], ["Si", 0.6667, 1.0, 0.1115], ["Si", 0.8333, 0.3333, 0.1115], ["Si", 0.0, 0.6667, 0.1115], ["Si", 0.0, 0.1667, 0.1115], ["C", 0.1667, 0.6667, 0.1255], ["C", 0.3333, 0.0, 0.1255], ["C", 0.1667, 0.1667, 0.1255], ["C", 0.3333, 0.5, 0.1255], ["C", 0.5, 0.8333, 0.1255], ["C", 0.5, 0.3333, 0.1255], ["C", 0.6667, 0.6667, 0.1255], ["C", 0.8333, 0.0, 0.1255], ["C", 0.6667, 0.1667, 0.1255], ["C", 0.8333, 0.5, 0.1255], ["C", 0.0, 0.8333, 0.1255], ["C", 0.0, 0.3333, 0.1255], ["Si", 0.1667, 0.6667, 0.1673], ["Si", 0.3333, 0.0, 0.1673], ["Si", 0.1667, 0.1667, 0.1673], ["Si", 0.3333, 0.5, 0.1673], ["Si", 0.5, 0.8333, 0.1673], ["Si", 0.5, 0.3333, 0.1673], ["Si", 0.6667, 0.6667, 0.1673], ["Si", 0.8333, 0.0, 0.1673], ["Si", 0.6667, 0.1667, 0.1673], ["Si", 0.8333, 0.5, 0.1673], ["Si", 0.0, 0.8333, 0.1673], ["Si", 0.0, 0.3333, 0.1673], ["C", 1.0, 0.5, 0.1811], ["C", 0.1667, 0.8333, 0.1811], ["C", 0.0, 0.0, 0.1811], ["C", 0.1667, 0.3333, 0.1811], ["C", 0.3333, 0.6667, 0.1811], ["C", 0.3333, 0.1667, 0.1811], ["C", 0.5, 0.5, 0.1811], ["C", 0.6667, 0.8333, 0.1811], ["C", 0.5, 1.0, 0.1811], ["C", 0.6667, 0.3333, 0.1811], ["C", 0.8333, 0.6667, 0.1811], ["C", 0.8333, 0.1667, 0.1811], ["Si", 1.0, 0.5, 0.223], ["Si", 0.1667, 0.8333, 0.223], ["Si", 0.0, 0.0, 0.223], ["Si", 0.1667, 0.3333, 0.223], ["Si", 0.3333, 0.6667, 0.223], ["Si", 0.3333, 0.1667, 0.223], ["Si", 0.5, 0.5, 0.223], ["Si", 0.6667, 0.8333, 0.223], ["Si", 0.5, 1.0, 0.223], ["Si", 0.6667, 0.3333, 0.223], ["Si", 0.8333, 0.6667, 0.223], ["Si", 0.8333, 0.1667, 0.223], ["C", 0.1667, 0.6667, 0.2369], ["C", 0.3333, 0.0, 0.2369], ["C", 0.1667, 0.1667, 0.2369], ["C", 0.3333, 0.5, 0.2369], ["C", 0.5, 0.8333, 0.2369], ["C", 0.5, 0.3333, 0.2369], ["C", 0.6667, 0.6667, 0.2369], ["C", 0.8333, 0.0, 0.2369], ["C", 0.6667, 0.1667, 0.2369], ["C", 0.8333, 0.5, 0.2369], ["C", 0.0, 0.8333, 0.2369], ["C", 0.0, 0.3333, 0.2369], ["H", 0.1667, 0.6667, 0.2606], ["H", 0.3333, 0.0, 0.2606], ["H", 0.1667, 0.1667, 0.2606], ["H", 0.3333, 0.5, 0.2606], ["H", 0.5, 0.8333, 0.2606], ["H", 0.5, 0.3333, 0.2606], ["H", 0.6667, 0.6667, 0.2606], ["H", 0.8333, 0.0, 0.2606], ["H", 0.6667, 0.1667, 0.2606], ["H", 0.8333, 0.5, 0.2606], ["H", 0.0, 0.8333, 0.2606], ["H", 0.0, 0.3333, 0.2606], ["O", 0.7727, 0.823, 0.8042], ["O", 0.7255, 0.1923, 0.6903], ["La", 0.5817, 0.4286, 0.7571], ["O", 0.828, 0.1742, 0.9625], ["Ta", 0.0123, 0.1303, 0.8659], ["O", 0.8507, 0.6713, 0.6405], ["O", 0.8068, 0.0505, 0.8727], ["O", 0.7051, 0.5765, 0.8553], ["O", 0.4356, 0.3437, 0.7104], ["O", 0.9771, 0.1052, 0.8234], ["O", 0.1565, 0.4055, 0.7466], ["O", 0.5052, 0.5015, 0.6465], ["Ta", 0.2085, 0.6077, 0.7467], ["O", 0.2888, 0.0182, 0.6965], ["O", 0.8477, 0.6838, 0.9633], ["La", 0.9115, 0.2036, 0.7293], ["O", 0.0173, 0.3891, 0.6931], ["La", 0.2696, 0.779, 0.6798], ["O", 0.0837, 0.5497, 0.7824], ["La", 0.2452, 0.9814, 0.8572], ["O", 0.9967, 0.5073, 0.6415], ["O", 0.8148, 0.3521, 0.7457], ["O", 0.177, 0.8333, 0.9635], ["O", 0.157, 0.3248, 0.6421], ["O", 0.9142, 0.0046, 0.76], ["O", 0.5576, 0.74, 0.8546], ["O", 0.2998, 0.01, 0.9046], ["O", 0.5124, 0.0092, 0.6436], ["O", 0.826, 0.1705, 0.6427], ["La", 0.948, 0.7847, 0.7497], ["O", 0.188, 0.8252, 0.808], ["O", 0.2223, 0.2355, 0.8483], ["O", 0.7759, 0.3748, 0.9065], ["O", 0.4673, 0.1571, 0.7454], ["O", 0.6504, 0.3325, 0.9633], ["La", 0.724, 0.6654, 0.6772], ["O", 0.6744, 0.2939, 0.8023], ["O", 0.6897, 0.6608, 0.7329], ["O", 0.9419, 0.4914, 0.8279], ["La", 0.5121, 0.2207, 0.6789], ["Ta", 0.3083, 0.328, 0.9362], ["O", 0.2455, 0.5496, 0.8296], ["Ta", 0.859, 0.4108, 0.7843], ["La", 0.3163, 0.4603, 0.8694], ["O", 0.1711, 0.3383, 0.9654], ["La", 0.1751, 0.3348, 0.7974], ["O", 0.0287, 0.9666, 0.877], ["O", 0.3754, 0.7562, 0.7666], ["O", 0.5252, 0.9054, 0.9022], ["O", 0.3242, 0.1804, 0.9625], ["Ta", 0.6452, 0.6707, 0.8291], ["O", 0.4837, 0.4893, 0.9635], ["La", 0.0806, 0.9256, 0.9304], ["O", 0.0074, 0.5029, 0.963], ["O", 0.3135, 0.2772, 0.766], ["O", 0.0016, 0.0127, 0.9648], ["O", 0.1617, 0.8623, 0.6443], ["O", 0.0024, 0.0042, 0.6422], ["O", 0.1732, 0.9785, 0.7567], ["O", 0.1174, 0.6909, 0.7267], ["O", 0.1513, 0.2035, 0.9121], ["O", 0.7875, 0.4785, 0.6916], ["La", 0.5257, 0.1351, 0.924], ["O", 0.8227, 0.5692, 0.7785], ["O", 0.672, 0.8523, 0.6437], ["La", 0.9746, 0.3358, 0.9289], ["O", 0.9182, 0.245, 0.786], ["O", 0.1434, 0.1484, 0.7024], ["O", 0.3133, 0.5047, 0.9191], ["O", 0.4924, 0.9823, 0.9637], ["O", 0.3389, 0.6328, 0.7131], ["Ta", 0.1396, 0.6524, 0.8279], ["O", 0.5079, 0.5268, 0.8054], ["La", 0.4647, 0.9921, 0.7894], ["Ta", 0.1193, 0.9996, 0.6734], ["O", 0.3122, 0.1594, 0.6449], ["O", 0.327, 0.6582, 0.6448], ["O", 0.7792, 0.9659, 0.6987], ["O", 0.0548, 0.3246, 0.8761], ["Ta", 0.8214, 0.0306, 0.7936], ["O", 0.6693, 0.0099, 0.764], ["O", 0.4106, 0.8885, 0.8407], ["O", 0.9818, 0.8437, 0.695], ["O", 0.6694, 0.0113, 0.8204], ["Ta", 0.587, 0.9597, 0.8624], ["O", 0.691, 0.3351, 0.6415], ["O", 0.577, 0.1321, 0.8687], ["O", 0.5138, 0.912, 0.6951], ["La", 0.581, 0.8064, 0.7339], ["Ta", 0.6776, 0.0054, 0.6697], ["La", 0.7398, 0.3727, 0.8564], ["O", 0.6443, 0.811, 0.9633], ["La", 0.4371, 0.7488, 0.9412], ["O", 0.1283, 0.7204, 0.8645], ["Ta", 0.288, 0.1422, 0.7356], ["La", 0.2775, 0.4178, 0.6824], ["O", 0.4613, 0.3519, 0.91], ["Ta", 0.8654, 0.3838, 0.6711], ["La", 0.6973, 0.5172, 0.931]]}, "structure_after_r2scan": {"lattice_angstrom": [[9.228, 5.328, 0.0], [-9.228, 5.328, 0.0], [0.0, 0.0, 45.166]], "sites_fractional": [["Si", 0.0011, 0.5013, 0.6054], ["Si", 0.166, 0.8369, 0.6072], ["Si", 0.0002, 0.0002, 0.6055], ["Si", 0.1654, 0.3313, 0.6065], ["Si", 0.333, 0.6629, 0.6081], ["Si", 0.3297, 0.1652, 0.6083], ["Si", 0.5009, 0.4989, 0.6095], ["Si", 0.6672, 0.8325, 0.6059], ["Si", 0.5028, 0.0001, 0.6066], ["Si", 0.6718, 0.3328, 0.6058], ["Si", 0.8378, 0.6666, 0.6049], ["Si", 0.8346, 0.1671, 0.6057], ["C", 0.1684, 0.6696, 0.5938], ["C", 0.3351, 0.0012, 0.5939], ["C", 0.1668, 0.1659, 0.5925], ["C", 0.335, 0.4986, 0.5936], ["C", 0.4994, 0.8315, 0.5933], ["C", 0.5005, 0.3319, 0.5948], ["C", 0.6668, 0.6652, 0.5936], ["C", 0.8337, 0.9998, 0.5927], ["C", 0.6676, 0.1652, 0.592], ["C", 0.8347, 0.4993, 0.5915], ["C", 0.0019, 0.8353, 0.5919], ["C", 0.0003, 0.3338, 0.5924], ["Si", 0.1672, 0.6675, 0.5514], ["Si", 0.3337, 0.0004, 0.5515], ["Si", 0.1671, 0.1665, 0.551], ["Si", 0.3341, 0.4998, 0.5517], ["Si", 0.4995, 0.8326, 0.5513], ["Si", 0.4995, 0.333, 0.5519], ["Si", 0.6658, 0.6659, 0.5514], ["Si", 0.8334, 0.0, 0.5508], ["Si", 0.6666, 0.1662, 0.5507], ["Si", 0.8334, 0.4995, 0.5504], ["Si", 0.0008, 0.8339, 0.5506], ["Si", 0.9998, 0.3333, 0.5509], ["C", 0.1667, 0.5, 0.5372], ["C", 0.3333, 0.8333, 0.5372], ["C", 0.1667, 1.0, 0.5372], ["C", 0.3333, 0.3333, 0.5372], ["C", 0.5, 0.6667, 0.5372], ["C", 0.5, 0.1667, 0.5372], ["C", 0.6667, 0.5, 0.5372], ["C", 0.8333, 0.8333, 0.5372], ["C", 0.6667, 1.0, 0.5372], ["C", 0.8333, 0.3333, 0.5372], ["C", 0.0, 0.6667, 0.5372], ["C", 0.0, 0.1667, 0.5372], ["Si", 0.1667, 0.5, 0.4952], ["Si", 0.3333, 0.8333, 0.4952], ["Si", 0.1667, 1.0, 0.4952], ["Si", 0.3333, 0.3333, 0.4952], ["Si", 0.5, 0.6667, 0.4952], ["Si", 0.5, 0.1667, 0.4952], ["Si", 0.6667, 0.5, 0.4952], ["Si", 0.8333, 0.8333, 0.4952], ["Si", 0.6667, 1.0, 0.4952], ["Si", 0.8333, 0.3333, 0.4952], ["Si", 0.0, 0.6667, 0.4952], ["Si", 0.0, 0.1667, 0.4952], ["C", 0.1667, 0.6667, 0.4813], ["C", 0.3333, 0.0, 0.4813], ["C", 0.1667, 0.1667, 0.4813], ["C", 0.3333, 0.5, 0.4813], ["C", 0.5, 0.8333, 0.4813], ["C", 0.5, 0.3333, 0.4813], ["C", 0.6667, 0.6667, 0.4813], ["C", 0.8333, 0.0, 0.4813], ["C", 0.6667, 0.1667, 0.4813], ["C", 0.8333, 0.5, 0.4813], ["C", 0.0, 0.8333, 0.4813], ["C", 0.0, 0.3333, 0.4813], ["Si", 0.1667, 0.6667, 0.4395], ["Si", 0.3333, 0.0, 0.4395], ["Si", 0.1667, 0.1667, 0.4395], ["Si", 0.3333, 0.5, 0.4395], ["Si", 0.5, 0.8333, 0.4395], ["Si", 0.5, 0.3333, 0.4395], ["Si", 0.6667, 0.6667, 0.4395], ["Si", 0.8333, 0.0, 0.4395], ["Si", 0.6667, 0.1667, 0.4395], ["Si", 0.8333, 0.5, 0.4395], ["Si", 0.0, 0.8333, 0.4395], ["Si", 0.0, 0.3333, 0.4395], ["C", 1.0, 0.5, 0.4257], ["C", 0.1667, 0.8333, 0.4257], ["C", 0.0, 0.0, 0.4257], ["C", 0.1667, 0.3333, 0.4257], ["C", 0.3333, 0.6667, 0.4257], ["C", 0.3333, 0.1667, 0.4257], ["C", 0.5, 0.5, 0.4257], ["C", 0.6667, 0.8333, 0.4257], ["C", 0.5, 1.0, 0.4257], ["C", 0.6667, 0.3333, 0.4257], ["C", 0.8333, 0.6667, 0.4257], ["C", 0.8333, 0.1667, 0.4257], ["Si", 1.0, 0.5, 0.3838], ["Si", 0.1667, 0.8333, 0.3838], ["Si", 0.0, 0.0, 0.3838], ["Si", 0.1667, 0.3333, 0.3838], ["Si", 0.3333, 0.6667, 0.3838], ["Si", 0.3333, 0.1667, 0.3838], ["Si", 0.5, 0.5, 0.3838], ["Si", 0.6667, 0.8333, 0.3838], ["Si", 0.5, 1.0, 0.3838], ["Si", 0.6667, 0.3333, 0.3838], ["Si", 0.8333, 0.6667, 0.3838], ["Si", 0.8333, 0.1667, 0.3838], ["C", 0.1667, 0.6667, 0.3698], ["C", 0.3333, 0.0, 0.3698], ["C", 0.1667, 0.1667, 0.3698], ["C", 0.3333, 0.5, 0.3698], ["C", 0.5, 0.8333, 0.3698], ["C", 0.5, 0.3333, 0.3698], ["C", 0.6667, 0.6667, 0.3698], ["C", 0.8333, 0.0, 0.3698], ["C", 0.6667, 0.1667, 0.3698], ["C", 0.8333, 0.5, 0.3698], ["C", 0.0, 0.8333, 0.3698], ["C", 0.0, 0.3333, 0.3698], ["H", 0.1667, 0.6667, 0.3461], ["H", 0.3333, 0.0, 0.3461], ["H", 0.1667, 0.1667, 0.3461], ["H", 0.3333, 0.5, 0.3461], ["H", 0.5, 0.8333, 0.3461], ["H", 0.5, 0.3333, 0.3461], ["H", 0.6667, 0.6667, 0.3461], ["H", 0.8333, 0.0, 0.3461], ["H", 0.6667, 0.1667, 0.3461], ["H", 0.8333, 0.5, 0.3461], ["H", 0.0, 0.8333, 0.3461], ["H", 0.0, 0.3333, 0.3461], ["Si", 0.0001, 0.4987, 0.9986], ["Si", 0.1695, 0.8342, 0.9993], ["Si", 0.9964, 0.0014, 0.9999], ["Si", 0.1609, 0.3301, 0.0014], ["Si", 0.33, 0.6651, 0.0105], ["Si", 0.3298, 0.1682, 0.9997], ["Si", 0.5004, 0.4989, 0.9999], ["Si", 0.6599, 0.8273, 0.9978], ["Si", 0.4984, 0.0029, 1.0], ["Si", 0.6646, 0.3351, 0.999], ["Si", 0.8386, 0.672, 0.999], ["Si", 0.829, 0.1659, 0.9978], ["C", 0.1634, 0.6655, 0.0147], ["C", 0.3328, 0.0027, 0.0136], ["C", 0.1648, 0.1668, 0.0146], ["C", 0.3325, 0.4985, 0.0143], ["C", 0.4978, 0.8343, 0.0143], ["C", 0.4976, 0.3328, 0.0139], ["C", 0.6668, 0.6658, 0.013], ["C", 0.8261, 0.9971, 0.0125], ["C", 0.6652, 0.1681, 0.0132], ["C", 0.8341, 0.5014, 0.0127], ["C", 0.0029, 0.8359, 0.0137], ["C", 0.9963, 0.3316, 0.0137], ["Si", 0.1648, 0.6664, 0.0569], ["Si", 0.3331, 0.0015, 0.0554], ["Si", 0.1659, 0.166, 0.0558], ["Si", 0.3334, 0.4988, 0.0569], ["Si", 0.5008, 0.8346, 0.0567], ["Si", 0.5, 0.3331, 0.0555], ["Si", 0.6676, 0.6666, 0.055], ["Si", 0.8318, 0.9991, 0.0547], ["Si", 0.6665, 0.1674, 0.0551], ["Si", 0.8332, 0.4997, 0.0548], ["Si", 0.0007, 0.8341, 0.0552], ["Si", 0.998, 0.3319, 0.0553], ["C", 0.1667, 0.5, 0.0696], ["C", 0.3333, 0.8333, 0.0696], ["C", 0.1667, 1.0, 0.0696], ["C", 0.3333, 0.3333, 0.0696], ["C", 0.5, 0.6667, 0.0696], ["C", 0.5, 0.1667, 0.0696], ["C", 0.6667, 0.5, 0.0696], ["C", 0.8333, 0.8333, 0.0696], ["C", 0.6667, 1.0, 0.0696], ["C", 0.8333, 0.3333, 0.0696], ["C", 0.0, 0.6667, 0.0696], ["C", 0.0, 0.1667, 0.0696], ["Si", 0.1667, 0.5, 0.1115], ["Si", 0.3333, 0.8333, 0.1115], ["Si", 0.1667, 1.0, 0.1115], ["Si", 0.3333, 0.3333, 0.1115], ["Si", 0.5, 0.6667, 0.1115], ["Si", 0.5, 0.1667, 0.1115], ["Si", 0.6667, 0.5, 0.1115], ["Si", 0.8333, 0.8333, 0.1115], ["Si", 0.6667, 1.0, 0.1115], ["Si", 0.8333, 0.3333, 0.1115], ["Si", 0.0, 0.6667, 0.1115], ["Si", 0.0, 0.1667, 0.1115], ["C", 0.1667, 0.6667, 0.1255], ["C", 0.3333, 0.0, 0.1255], ["C", 0.1667, 0.1667, 0.1255], ["C", 0.3333, 0.5, 0.1255], ["C", 0.5, 0.8333, 0.1255], ["C", 0.5, 0.3333, 0.1255], ["C", 0.6667, 0.6667, 0.1255], ["C", 0.8333, 0.0, 0.1255], ["C", 0.6667, 0.1667, 0.1255], ["C", 0.8333, 0.5, 0.1255], ["C", 0.0, 0.8333, 0.1255], ["C", 0.0, 0.3333, 0.1255], ["Si", 0.1667, 0.6667, 0.1673], ["Si", 0.3333, 0.0, 0.1673], ["Si", 0.1667, 0.1667, 0.1673], ["Si", 0.3333, 0.5, 0.1673], ["Si", 0.5, 0.8333, 0.1673], ["Si", 0.5, 0.3333, 0.1673], ["Si", 0.6667, 0.6667, 0.1673], ["Si", 0.8333, 0.0, 0.1673], ["Si", 0.6667, 0.1667, 0.1673], ["Si", 0.8333, 0.5, 0.1673], ["Si", 0.0, 0.8333, 0.1673], ["Si", 0.0, 0.3333, 0.1673], ["C", 1.0, 0.5, 0.1811], ["C", 0.1667, 0.8333, 0.1811], ["C", 0.0, 0.0, 0.1811], ["C", 0.1667, 0.3333, 0.1811], ["C", 0.3333, 0.6667, 0.1811], ["C", 0.3333, 0.1667, 0.1811], ["C", 0.5, 0.5, 0.1811], ["C", 0.6667, 0.8333, 0.1811], ["C", 0.5, 1.0, 0.1811], ["C", 0.6667, 0.3333, 0.1811], ["C", 0.8333, 0.6667, 0.1811], ["C", 0.8333, 0.1667, 0.1811], ["Si", 1.0, 0.5, 0.223], ["Si", 0.1667, 0.8333, 0.223], ["Si", 0.0, 0.0, 0.223], ["Si", 0.1667, 0.3333, 0.223], ["Si", 0.3333, 0.6667, 0.223], ["Si", 0.3333, 0.1667, 0.223], ["Si", 0.5, 0.5, 0.223], ["Si", 0.6667, 0.8333, 0.223], ["Si", 0.5, 1.0, 0.223], ["Si", 0.6667, 0.3333, 0.223], ["Si", 0.8333, 0.6667, 0.223], ["Si", 0.8333, 0.1667, 0.223], ["C", 0.1667, 0.6667, 0.2369], ["C", 0.3333, 0.0, 0.2369], ["C", 0.1667, 0.1667, 0.2369], ["C", 0.3333, 0.5, 0.2369], ["C", 0.5, 0.8333, 0.2369], ["C", 0.5, 0.3333, 0.2369], ["C", 0.6667, 0.6667, 0.2369], ["C", 0.8333, 0.0, 0.2369], ["C", 0.6667, 0.1667, 0.2369], ["C", 0.8333, 0.5, 0.2369], ["C", 0.0, 0.8333, 0.2369], ["C", 0.0, 0.3333, 0.2369], ["H", 0.1667, 0.6667, 0.2606], ["H", 0.3333, 0.0, 0.2606], ["H", 0.1667, 0.1667, 0.2606], ["H", 0.3333, 0.5, 0.2606], ["H", 0.5, 0.8333, 0.2606], ["H", 0.5, 0.3333, 0.2606], ["H", 0.6667, 0.6667, 0.2606], ["H", 0.8333, 0.0, 0.2606], ["H", 0.6667, 0.1667, 0.2606], ["H", 0.8333, 0.5, 0.2606], ["H", 0.0, 0.8333, 0.2606], ["H", 0.0, 0.3333, 0.2606], ["O", 0.7847, 0.7982, 0.8023], ["O", 0.7292, 0.1766, 0.6902], ["La", 0.5842, 0.4079, 0.7556], ["O", 0.8277, 0.1775, 0.962], ["Ta", 0.0297, 0.1217, 0.8664], ["O", 0.8551, 0.6681, 0.6401], ["O", 0.8184, 0.0248, 0.8723], ["O", 0.702, 0.562, 0.8548], ["O", 0.4399, 0.3257, 0.7097], ["O", 0.9897, 0.082, 0.8241], ["O", 0.1654, 0.3839, 0.7459], ["O", 0.5063, 0.4993, 0.6463], ["Ta", 0.213, 0.5844, 0.7459], ["O", 0.2912, 0.0006, 0.6954], ["O", 0.8497, 0.6854, 0.963], ["La", 0.9229, 0.1789, 0.7281], ["O", 0.0223, 0.375, 0.6931], ["La", 0.2623, 0.7581, 0.6798], ["O", 0.082, 0.5218, 0.7815], ["La", 0.2367, 0.9271, 0.8585], ["O", 0.9973, 0.4995, 0.6418], ["O", 0.8152, 0.3164, 0.745], ["O", 0.1856, 0.8262, 0.964], ["O", 0.1563, 0.3209, 0.6419], ["O", 0.9386, 0.9902, 0.76], ["O", 0.5502, 0.7189, 0.8505], ["O", 0.3164, 0.9869, 0.9062], ["O", 0.517, 0.0039, 0.6434], ["O", 0.8275, 0.1637, 0.6425], ["La", 0.953, 0.7603, 0.7494], ["O", 0.1833, 0.7925, 0.8105], ["O", 0.2322, 0.237, 0.8489], ["O", 0.786, 0.3909, 0.9063], ["O", 0.4769, 0.1391, 0.7433], ["O", 0.6545, 0.3393, 0.963], ["La", 0.7274, 0.6515, 0.6768], ["O", 0.6727, 0.2587, 0.8017], ["O", 0.6928, 0.6429, 0.7323], ["O", 0.9367, 0.4585, 0.8277], ["La", 0.5157, 0.2031, 0.6785], ["Ta", 0.314, 0.332, 0.9369], ["O", 0.2541, 0.5273, 0.8263], ["Ta", 0.8588, 0.3766, 0.7832], ["La", 0.321, 0.4624, 0.8701], ["O", 0.171, 0.336, 0.9654], ["La", 0.187, 0.31, 0.7967], ["O", 0.0448, 0.9578, 0.8792], ["O", 0.378, 0.7314, 0.7663], ["O", 0.5196, 0.8576, 0.8989], ["O", 0.3229, 0.1764, 0.9626], ["Ta", 0.6447, 0.6505, 0.8266], ["O", 0.484, 0.484, 0.9636], ["La", 0.1008, 0.9397, 0.9319], ["O", 0.0221, 0.5075, 0.9631], ["O", 0.318, 0.248, 0.7659], ["O", 0.9995, 0.0116, 0.9646], ["O", 0.1643, 0.8547, 0.644], ["O", 0.0033, 0.9965, 0.6423], ["O", 0.1875, 0.9485, 0.7555], ["O", 0.1176, 0.6654, 0.7266], ["O", 0.1605, 0.1988, 0.9127], ["O", 0.794, 0.4652, 0.692], ["La", 0.5402, 0.1478, 0.9247], ["O", 0.8258, 0.5373, 0.7768], ["O", 0.6726, 0.8433, 0.6428], ["La", 0.98, 0.338, 0.9285], ["O", 0.9271, 0.221, 0.7859], ["O", 0.1465, 0.1316, 0.7028], ["O", 0.3079, 0.5028, 0.9201], ["O", 0.4954, 0.9906, 0.964], ["O", 0.3415, 0.6135, 0.7119], ["Ta", 0.1343, 0.6125, 0.826], ["O", 0.5131, 0.5045, 0.8025], ["La", 0.4885, 0.9847, 0.7885], ["Ta", 0.1202, 0.9851, 0.6726], ["O", 0.3138, 0.1555, 0.6452], ["O", 0.3285, 0.6555, 0.6441], ["O", 0.7781, 0.9455, 0.6977], ["O", 0.0537, 0.3092, 0.8767], ["Ta", 0.8379, 0.0077, 0.7933], ["O", 0.6857, 0.9862, 0.7636], ["O", 0.4425, 0.9272, 0.8397], ["O", 0.987, 0.8278, 0.6947], ["O", 0.6835, 0.9813, 0.8202], ["Ta", 0.6095, 0.9494, 0.8626], ["O", 0.6918, 0.3301, 0.6418], ["O", 0.6246, 0.127, 0.8752], ["O", 0.5122, 0.8947, 0.6943], ["La", 0.5809, 0.7861, 0.7326], ["Ta", 0.6765, 0.9914, 0.6692], ["La", 0.737, 0.36, 0.856], ["O", 0.6152, 0.7991, 0.9632], ["La", 0.406, 0.7576, 0.9404], ["O", 0.1481, 0.6753, 0.8651], ["Ta", 0.2925, 0.1158, 0.7348], ["La", 0.2842, 0.3992, 0.6815], ["O", 0.4652, 0.3532, 0.9103], ["Ta", 0.8702, 0.3693, 0.6713], ["La", 0.7018, 0.5299, 0.9295]]}, "definitions": "The barrier for holes is the channel's valence edge less the insulator's, and that for electrons is the insulator's conduction edge less the channel's. By our own rule, the glass's valence edge passes over one filled level for every 20 anions, which in oxides usually puts it 0.2 to 0.7 eV under the highest, and with nitrogen can put it further. Its conduction edge passes over up to as many empty levels that are spread over fewer than ten atoms.", "run_times": ["r²SCAN and HSE06 on the channel's crystal (8 atoms): 8 s on 16 vCPUs (Intel Xeon).", "melt, quench and vibrations of the glass with PET-MAD, 6 runs (93 atoms): 707 to 1,874 s each on 4 vCPUs (AMD EPYC, Intel Xeon).", "r²SCAN relaxation of the glass in the DFT code, 6 runs (93 atoms): 169 to 746 s each on 16 vCPUs (AMD EPYC, Intel Xeon).", "levels of the glass in the DFT code, once with HSE06 and twice with dielectric-dependent PBE0, 6 runs (93 atoms): 213 to 417 s each on 16 vCPUs (AMD EPYC, Intel Xeon).", "melt and quench of the insulator on the channel with PET-MAD, 10 runs (267 atoms): 1,206 to 1,917 s each on 16 vCPUs (AMD EPYC).", "r²SCAN relaxation of the stack in the DFT code, 10 runs (363 atoms): 194 to 410 s each on 16 vCPUs (AMD EPYC, Intel Xeon)."]}